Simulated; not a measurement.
{"formula": "LiTl3Pa2Se6", "space_group": "C2/m", "property": "orbital make-up of the electronic states", "method": {"name": "r²SCAN+rVV10, with Löwdin's projections of the states", "program": "our DFT code", "known_error": "In our tests on 61 crystals, our DFT code and VASP agreed within 0.05 eV on a centre and 1 point on a share nine times in ten, but another choice of orbitals often changes a share by 10 to 60% of itself, and typically moves a centre by 0.1 eV, or by 0.3 for an early metal's d and 0.7 for a metal's p."}, "notes": ["Our DFT code projects the states on free atoms' orbitals, made orthogonal by Löwdin's method, and our own script averages over energy, so counts and shares are approximate.", "A shell's centre is the mean energy of the middle 80% of its filled states, over all its element's atoms, and its marks are the means around their 10% and 90% points. Its count includes its share of the bonds, so a formally empty shell has one too.", "Energies are from the valence-band top, and states are counted down to −12 eV, or −17 for Tl 6s, Tl 6p, Pa 6d and Se 4p. A shell may have gaps between its marks, so its centre is a mean and needn't be a level. Weight in a distant band can pull a mark far out, and the centre too.", "In reality the 5f states of Pa are much changed by spin–orbit coupling and by correlation, which are left out, so their figures are only a rough guide.", "The shares of the highest filled and the lowest empty state are means over any states that are degenerate with them. Those within 0.3 eV can differ, since a flatter band nearby can outweigh that state.", "The rest of the states lies in shells that aren't named, such as most elements' outer s, or in no orbital, as between the atoms. Most metals' empty p shells aren't projected on, so their neighbours' counts and shares take in part of that weight.", "The d shell of Pa is wide enough to take in part of the neighbours' states, so its weight in the filled states can be too high.", "These states are calculated without spin–orbit coupling, which would split Se 4p and Tl 6p, and could mix or swap the make-up of the band edges.", "The remaining notes are on the crystal's structure and ground state.", "Few compounds of Pa have been made, so a missing competing phase is likelier than usual.", "A partly filled 5f shell has several states in r²SCAN, and a calculation can end in one that is up to 0.1 eV per atom above the lowest, with another gap and another ranking of the magnetic orders.", "r²SCAN puts the filled 5f levels of protactinium too high and the empty ones too low, so the real gap may be much wider than r²SCAN's.", "The ground state's band edges weren't searched for again with spin–orbit coupling, so its gap with that may be too wide. The ground state's two gaps alone don't show whether spin–orbit coupling has inverted the bands.", "With spin–orbit coupling a gap in r²SCAN+rVV10 is usually too narrow, unless the bands are inverted, so it needn't be nearer the real one than the gap without.", "r²SCAN+rVV10 can choose the wrong magnetic order, or give one to a crystal that really has none."], "caution": "The crystal's structure or ground state is in some doubt; see the notes after the results.", "structure": {"cell": {"a": 19.593, "b": 4.215, "c": 8.996, "beta": 111.03}, "sites": [["Li", "2a", 0, 0, 0], ["Tl", "2c", 0, 0, 0.5], ["Tl", "4i", 0.3442, 0, 0.1734], ["Pa", "4i", 0.34, 0, 0.685], ["Se", "4i", 0.1622, 0, 0.1024], ["Se", "4i", 0.1776, 0, 0.5513], ["Se", "4i", 0.4874, 0, 0.7721]], "relaxed_in": "r²SCAN+rVV10", "starting_structure": "a calculated one from the Alexandria database"}, "values": {"filled_shells": {"Tl 6s": {"electrons_per_atom": 1.9, "centre_eV": -5.33, "lower_mark_eV": -6.8, "upper_mark_eV": -1.8}, "Tl 6p": {"electrons_per_atom": 0.9, "centre_eV": null, "lower_mark_eV": null, "upper_mark_eV": -2.2}, "Pa 6d": {"electrons_per_atom": 2.4, "centre_eV": null, "lower_mark_eV": null, "upper_mark_eV": -2.1}, "Pa 5f": {"electrons_per_atom": 1.8, "centre_eV": -0.99, "lower_mark_eV": -3.1, "upper_mark_eV": 0.0}, "Se 4p": {"electrons_per_atom": 4.5, "centre_eV": -2.99, "lower_mark_eV": -4.8, "upper_mark_eV": -1.7}}, "shares_within_0.3_eV_of_the_valence_band_top_percent": {"Pa 5f": 97, "Se 4p": 1, "Pa 6d": 1}, "shares_within_0.3_eV_of_the_conduction_band_bottom_percent": {"Pa 5f": 72, "Pa 6d": 14, "Tl 6p": 8, "Se 4p": 3, "the rest": 3}, "shares_of_the_highest_filled_state_percent": {"Pa 5f": 98, "Se 4p": 1, "Pa 6d": 1}, "shares_of_the_lowest_empty_state_percent": {"Pa 5f": 67, "Pa 6d": 15, "Tl 6p": 14, "Se 4p": 1, "the rest": 2}}, "ground_state": {"method": "r²SCAN+rVV10", "program": "our DFT code", "energy_above_hull_meV_per_atom": 42, "magnetic_order": "antiferromagnetic"}, "notes_on_the_results": {"notes": ["Part of Tl 6p lies far down, among the s bands, which pull its lower mark down to −13.0 eV, and can pull its centre too, which comes out at −4.92 eV, so neither is given as a value.", "Part of Pa 6d lies far down, among the s bands, which pull its lower mark down to −13.2 eV, and can pull its centre too, which comes out at −4.68 eV, so neither is given as a value.", "The remaining notes are on the crystal's structure and ground state.", "The ground state's moments on protactinium are the spins alone, without the orbital moments that spin–orbit coupling brings. The real moments on protactinium, and their order, may be quite different, or they may vanish.", "Against the structure on which the magnetic orders were first compared, the lowest one's relaxation strains the crystal by up to 2.8% and shifts atoms by up to 0.05 Å."]}, "run_times": {"this_property": ["Our DFT code, r²SCAN+rVV10 single point with density of states, with its SCF unconverged (24 atoms, 4×4×4 k-mesh, 294-point k-mesh for the density of states, spin-polarised): 15 min on 16 vCPUs (Intel Xeon).", "Our DFT code, r²SCAN+rVV10 single point with density of states (24 atoms, 4×4×4 k-mesh, 294-point k-mesh for the density of states, spin-polarised): 11 min on 32 vCPUs (Intel Xeon).", "Together these used 10 vCPU-hours."]}}